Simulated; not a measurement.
{"fragment": "Ru(CO)5", "formula": "RuC5O5", "face": "CsCl-type RuSi(110)", "about": "Part of a network of reactions for the thermal atomic layer deposition of RuSi on itself. The slab was cut from the crystal at rev-vdW-DF2's lattice (a = 2.931 Å), and is 6.3 Å thick, with its lowest 50% of atoms held and Ru and Si outermost. In rev-vdW-DF2 it had the lowest surface energy of 8 endings of 5 low-index faces that aren't polar, each in its smallest cell, at chemical potentials midway between those of the film's equilibria with its two neighbouring solids. In rev-vdW-DF2's tests of this slab with Cl, CO and an adatom, a finer k-mesh than the energies' moved an energy of adsorption by up to 0.03 eV (1.5%), a wider cell (where the site was the same) by 0.02 eV (1.1%), and more held layers by 0.04 eV (2.2%), where the percentages are of those energies' mean size. The film is taken to be this form of the crystal, though it may grow in another, or be amorphous.", "method": "Plane-wave PAW DFT. rev-vdW-DF2 made the structures and vibrations, from starts that learned potentials proposed, and r²SCAN+rVV10, optB88-vdW and RPBE are single points on those structures. optB88-vdW is close kin to rev-vdW-DF2, so their agreement shows little, and RPBE has no dispersion, so it binds large fragments too weakly. A star marks what is adsorbed. Each fragment is alone in its cell on a clean face, where a film that grows is crowded and rough. Energies are electronic, with no zero-point energy unless they say so. The slab is Ru56Si56, with its lowest 56 atoms held, in a cell of 1.70 nm² by 25 Å, with a dipole correction. Its k-mesh is 2×2 shifted for structures and 3×3 for energies, which are extrapolated from a Gaussian smearing of 0.2 eV. Each energy had a search for lower electronic states. rev-vdW-DF2's also tested for a magnet, and the other methods have spin only where it found one. Free molecules and solids were relaxed in rev-vdW-DF2 too, in cells and meshes of their own, and each method has one cutoff for them and the slab. Atoms count as bonded within 1.22 times the sum of their covalent radii plus 0.1 Å, and hollows of different stacking aren't told apart. Wavenumbers are with the slab held still, so by the reduced mass the stretch of a bond to one of its atoms is too low, by up to about half where that atom is much the lighter.", "search": "The learned potential PET-MAD relaxed 112 starts, which were made by bringing the free molecule down onto the face, and as that could put its centre on the slab, 72 more that were docked. It then tried 96 changes to the lowest. Another learned potential relaxed 144 more starts. DFT relaxed 3 of the proposed structures. Its metal stayed off the slab. ", "known_errors": ["Against 9 binding energies of H, O and small molecules on Ru, Rh and Ir, derived from measurements, the mean absolute error was 0.33 eV (29% of the mean size) in rev-vdW-DF2, 0.49 (43%) in r²SCAN+rVV10, 0.33 (29%) in optB88-vdW and 0.29 (25%) in RPBE. In rev-vdW-DF2, all of them were too strong. RPBE's error is mostly that of NH₃ and two alkanes, which it binds too weakly or not at all. In rev-vdW-DF2, 7 differences between them of over 0.2 eV (0.61 on average) were 25% off, and 100% had the right sign. So rev-vdW-DF2 missed our pass mark (0.2 eV and 25%, with differences under 50% off and 85% right in sign). Trends between faces are barely tested. No measured case had a halogen, a precursor or a large ligand, or was on Mo or a compound.", "In all 26 whole reactions that were checked against tabulated enthalpies (of metal halides, carbonyls and RuO₄), all four methods put the way from the gaseous precursor to the film too far uphill, by a mean 1.6 to 1.9 eV a molecule (47% to 57% of the mean size). Their spread doesn't show this error, and how it's shared among the steps is unknown.", "A random 75 early fragments were searched again, about three times as hard and from another seed. In rev-vdW-DF2 that found a state over 0.1 eV lower (3% of a mean formation energy) in 6 of them, by at most 0.8 eV. The larger ones among them had had about 50 to 65 starts on PET-MAD, where later ones have 112."], "first_starts_that_became_something_else_on_PET-MAD": {"Ru(CO)3* + 2 CO*": 40, "Ru(CO)4* + CO*": 1}, "adsorption_energy_eV": {"reaction": "Ru(CO)5(g) → Ru(CO)5*", "rev-vdW-DF2": -2.03, "r²SCAN+rVV10": -2.21, "optB88-vdW": -2.01, "RPBE": -0.44, "range": "1.77 eV, 106% of their mean size (0.20 eV without RPBE)", "signs": "agree"}, "formation_energy_eV": {"reaction": "Ru(solid) + 5 CH4(g) + 5 H2O(g) → Ru(CO)5* + 15 H2(g)", "rev-vdW-DF2": 8.31, "r²SCAN+rVV10": 9.52, "optB88-vdW": 7.82, "RPBE": 9.97, "range": "2.15 eV, 24% of their mean size (1.70 eV without RPBE)", "signs": "agree"}, "desorption": {"about": "Whole, by detailed balance with an ideal gas, assuming that every collision sticks with no barrier, on 15 sites a nm². It may react sooner. The adsorbate's atoms vibrate harmonically on a rigid slab, with imaginary modes and those under 50 cm⁻¹ raised to that, which understates the entropy of what is loosely bound.", "°C": [200, 300, 400], "rev-vdW-DF2_zero_point_change_on_adsorbing_eV": 0.01, "free_energy_of_adsorption_at_10_Pa_eV": {"rev-vdW-DF2": [-0.62, -0.33, -0.05], "r²SCAN+rVV10": [-0.79, -0.51, -0.22], "optB88-vdW": [-0.6, -0.31, -0.03]}, "log10_rate_constant_per_s": {"rev-vdW-DF2": [-2.9, 0.8, 3.3], "r²SCAN+rVV10": [-4.7, -0.8, 2.0], "optB88-vdW": [-2.6, 0.9, 3.4], "range": [2.1, 1.7, 1.4]}, "unbound_at_this_structure_or_too_weakly_bound_for_a_rate_in": ["RPBE"]}, "in_rev-vdW-DF2": {"bonded": "Ru to 2 Ru; C to 1 Ru (×2)", "bonds_to_the_slab_Å": {"Ru1–Ru(s)": [2.94, 2.94], "C8–Ru(s)": [2.04], "C10–Ru(s)": [2.04]}, "own_bonds_Å": {"Ru1–C2": 1.96, "C2–O3": 1.15, "Ru1–C4": 1.96, "C4–O5": 1.15, "Ru1–C6": 1.87, "C6–O7": 1.15, "Ru1–C8": 2.16, "C8–O9": 1.18, "Ru1–C10": 2.16, "C10–O11": 1.18}, "bader_charge_e": -0.43, "bader_charges_e": {"Ru1": 0.73, "C2": 0.94, "O3": -1.1, "C4": 0.94, "O5": -1.1, "C6": 0.96, "O7": -1.09, "C8": 0.75, "O9": -1.1, "C10": 0.75, "O11": -1.1}, "work_function_eV": {"clean": 5.13, "with_it": 5.34}, "d_band_centre_of_the_bonded_atoms_when_clean_eV": -1.32, "largest_move_of_a_slab_atom_Å": 0.22, "wavenumbers_cm-1": "27 36 44 47 78 87 87 94 98 116 121 191 200 311 331 354 361 369 380 416 421 426 427 439 503 555 569 586 1774 1784 1980 1988 2056", "structure_Å": "Ru1 0.00 0.00 2.59; C2 -1.12 1.58 2.88; O3 -1.73 2.45 3.32; C4 1.12 -1.58 2.90; O5 1.73 -2.45 3.33; C6 0.00 0.01 4.46; O7 0.00 0.02 5.61; C8 -1.70 -1.21 2.00; O9 -2.50 -1.77 2.66; C10 1.70 1.19 2.00; O11 2.51 1.75 2.65; Ru(s) -1.21 -0.88 0.05; Ru(s) 1.23 0.85 0.05"}, "run_times": ["a search for a fragment's poses with the learned potential PET-MAD (123 atoms): 2,832 s on 16 vCPUs (AMD EPYC).", "relaxations with a learned potential, and not DFT (123 atoms): 28 s on one shared H100.", "rev-vdW-DF2 relaxation of a slab, 4 runs (112 to 123 atoms): 51 to 541 s each on 16 vCPUs (AMD EPYC, Intel Xeon).", "rev-vdW-DF2 single point on a slab, with a search for lower electronic states, 3 runs (112 to 123 atoms): 32 to 1,096 s each on 16 vCPUs (AMD EPYC).", "r²SCAN+rVV10 single point on a slab, with a search for lower electronic states, 2 runs (112 to 123 atoms): 232 to 636 s each on 16 vCPUs (AMD EPYC).", "optB88-vdW single point on a slab, with a search for lower electronic states, 2 runs (112 to 123 atoms): 64 to 120 s each on 16 vCPUs (AMD EPYC).", "RPBE single point on a slab, with a search for lower electronic states, 2 runs (112 to 123 atoms): 51 to 87 s each on 16 vCPUs (AMD EPYC).", "rev-vdW-DF2 force constants of an adsorbate by finite differences in the DFT code, 2 runs (123 atoms): 1,283 to 1,524 s each on 16 vCPUs (AMD EPYC)."]}